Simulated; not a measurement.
{"formula": "CuMg2F6", "space_group": "Cmce", "property": "magnetic ordering temperature, exchange couplings and magnons", "method": {"name": "r²SCAN+U (U = 3 eV on Cu) fit to collinear orders' energies, with a classical Monte Carlo", "program": "The DFT code and UppASD 6.0.2", "known_error": "Our tests had too few crystals with such spins to give its error."}, "notes": ["These values belong to the calculated collinear order, which may well not be the real one, and another order would have others.", "The couplings are from the energies of collinear orders, with the relaxed crystal held. 13 runs were made, in cells of up to 36 atoms. The k-meshes have 32 to 75 points.", "The Curie–Weiss temperature is much rougher than an ordering temperature, and can have the wrong sign where couplings compete.", "With the same couplings, quantum spins S would have mean-field and Curie–Weiss temperatures (S + 1)/S times as large as these classical ones.", "With a U the couplings and magnons may still be too strong. Classical spins order too low, which can hide that in the temperature.", "The remaining notes are on the crystal's structure and ground state.", "In our tests on five chlorides and bromides, the gap in r²SCAN with a U was up to 1.5 eV too narrow. We have tested no fluoride, whose gap may be several eV too narrow.", "r²SCAN+U can choose the wrong magnetic order, or give one to a crystal that really has none."], "caution": "The crystal's structure or ground state is in some doubt; see the notes after the results.", "structure": {"cell": {"a": 14.865, "b": 5.263, "c": 4.889}, "sites": [["Cu", "4a", 0, 0, 0], ["Mg", "8d", 0.3333, 0, 0], ["F", "8e", 0.25, 0.1635, 0.25], ["F", "16g", 0.0887, 0.1618, 0.7793]], "relaxed_in": "r²SCAN+U (U = 3 eV on Cu)", "starting_structure": "a guess, made by putting other elements into another crystal's structure, and relaxing or resizing it with learned potentials"}, "values": {"curie_temperature_K": null}, "ground_state": {"method": "r²SCAN+U", "program": "dft", "energy_above_hull_meV_per_atom": 85, "magnetic_order": "ferromagnetic", "kind_of_order_is_decided_in_this_method": false}, "notes_on_the_results": {"notes": ["Without a U, this fit gave KCuF₃ five times its measured temperature, so with spins on Cu none of the figures below is given as a value.", "They are fitted to E = −Σ J e·e over pairs of unit vectors, so a positive J favours parallel spins. There are 5 couplings, out to 7.8 Å, which take in those of longer bonds. The fit has no separate term for one bond within that reach, at 7.18 Å, so its coupling is either missing or taken in by others. The fit misses the energies by 0.00 meV per spin, where those energies span 0.12 meV per spin. The spins are Cu 1.0 μB, by the orders' net moments.", "The chief couplings in meV, each with the first atom's number of such neighbours: Cu–Cu +0.03 (4 at 3.59 Å), 0.00 (2 at 4.89 Å), 0.00 (2 at 5.26 Å), 0.00 (2 at 7.18 Å), 0.00 (4 at 7.82 Å).", "All of one atom's couplings add up to: Cu +0.08 meV.", "Cooled in UppASD, the model ends in another collinear order, 0.02 meV per spin below this order. That gain is 28.5% of the cooled state's energy. In that state the Cu–Cu pairs at 7.82 Å that are parallel in this order have a mean cosine of −1.00.", "In a classical Monte Carlo (UppASD) the cooled state orders at 0.29 K, against 0.43 K in mean field. That state isn't the collinear order that was calculated. The Curie–Weiss temperature is +0.31 K for these classical spins.", "The remaining notes are on the crystal's structure and ground state.", "Another structure of this formula, one from Alexandria in space group P4_2/mnm, lies 69 meV per atom below the crystal.", "The magnetic order is undecided, since the lowest states are too close to rank with confidence.", "The gap depends on the order: in r²SCAN+U and on the same k-points, another state, with opposed spins and no net moment, has a gap that is 0.12 eV wider."]}, "run_times": {"this_property": ["r²SCAN+U single point, 2 runs (18 atoms, 75 k-points, spin-polarised): 12 to 15 s each on 4 vCPUs (AMD EPYC).", "r²SCAN+U single point, 11 runs (36 atoms, spin-polarised): from 10 s to 17 s (both of those: 32 k-points) on 16 vCPUs (AMD EPYC), summing to 2.4 min.", "UppASD, classical Heisenberg Monte Carlo temperature scan with the model's ground state (2 spins and 14 couplings per cell, supercells of some thousands of spins): 23 s on 16 vCPUs (Intel Xeon).", "Together these used 46 vCPU-minutes."]}}